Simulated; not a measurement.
{"formula": "LiLuCuAl", "space_group": "F-43m", "property": "relaxed structure and formation energy", "method": {"name": "r²SCAN", "program": "dft", "known_error": "On alloys and other crystals with few anions or none in our tests, it missed measured formation enthalpies by 0.05 eV per atom and volumes by 1.5% on average. Its competing phases and elements may have used any of our builds. Put on one zero, their energies agreed within 0.13 meV per atom in nine of ten, but about one magnetic run in fifty ended in another state."}, "notes": ["A learned potential took the relaxation's first steps, and DFT finished it. No distortion of lower symmetry was looked for, except any that an order of spins or orbitals brings, so the crystal may be unstable against one.", "The hull is built from a list of measured and predicted phases of these elements, in the same method. Most of those were relaxed by a learned potential and then loosely by DFT, which in a few left the potential's cell as it was.", "In our tests the cohesive energies of 22 transition metals missed by 0.4 eV per atom on average, and a compound carries its elements' errors in proportion.", "Our list of phases has no other structure of this formula, so none was compared."], "caution": "Some of these results are doubtful; see the notes after them.", "structure": {"cell": {"a": 6.363}, "sites": [["Li", "4a", 0, 0, 0], ["Lu", "4c", 0.25, 0.25, 0.25], ["Cu", "4b", 0.5, 0.5, 0.5], ["Al", "4d", 0.75, 0.75, 0.75]], "relaxed_in": "r²SCAN", "before_relaxation": {"source": "a calculated one from the Open Quantum Materials Database", "space_group": "F-43m", "cell": {"a": 6.371}, "sites": [["Li", "4a", 0, 0, 0], ["Lu", "4c", 0.25, 0.25, 0.25], ["Cu", "4b", 0.5, 0.5, 0.5], ["Al", "4d", 0.75, 0.75, 0.75]]}}, "values": {"formation_energy_eV_per_atom": -0.352, "energy_above_hull_meV_per_atom": 18, "cohesive_energy_eV_per_atom": 3.7, "band_gap_eV": 0.0, "states_at_fermi_level_per_eV_per_atom": 0.11, "unenhanced_sommerfeld_coefficient_mJ_per_K2_per_mol_of_atoms": 0.26, "density_g_per_cm3": 7.02, "volume_Å3_per_atom": 16.1, "magnetic_order": "none", "dimensions_of_bonding": 3, "is_polar": false, "nearest_neighbours_Å": {"Li–Al": 2.76, "Li–Lu": 2.76, "Lu–Cu": 2.76}, "neighbours": {"Li": "4 Lu at 2.76 Å, 4 Al at 2.76 Å and 6 Cu at 3.18 Å", "Lu": "4 Cu at 2.76 Å, 4 Li at 2.76 Å and 6 Al at 3.18 Å", "Cu": "4 Lu at 2.76 Å, 4 Al at 2.76 Å and 6 Li at 3.18 Å", "Al": "4 Li at 2.76 Å, 4 Cu at 2.76 Å and 6 Lu at 3.18 Å"}, "lowest_mixture_of_other_formulas": [{"formula": "LuCuAl", "space_group": "P-62m", "share_of_atoms": 0.75, "formation_energy_eV_per_atom": -0.493, "structure_is_by_analogy": true}, {"formula": "Li", "share_of_atoms": 0.25}], "energy_above_that_mixture_meV_per_atom": 18}, "notes_on_the_results": {"notes": ["The states at the Fermi level are averaged over about 0.1 eV. Its bands overlap so little that this average may be what gives it most of them, so they and the Sommerfeld coefficient are only rough.", "The formation energy is relative to bcc Li, hcp Lu (ferromagnetic in r²SCAN, unlike the real metal; the moments lower that metal by about 25 meV per Lu atom), fcc Cu and fcc Al.", "The relaxed crystal is itself among the listed phases, one from OQMD.", "No lower state came from starting with parallel spins.", "It has no gap, as the valence and conduction bands overlap, by at least 0.14 eV.", "Its bands, in r²SCAN, touch or overlap only slightly, and that functional can close a real gap."]}, "run_times": {"relaxation_and_ground_state": ["The learned potential PET-MAD, first guess at the structure, which DFT may not use (4 atoms): 15 s on 4 vCPUs (AMD EPYC).", "r²SCAN single point, 4 runs (4 atoms): from 6 s (5×5×5 k-mesh, spin-polarised) to 9 s (8×8×8 k-mesh, spin-polarised, light settings) on 4 vCPUs (Intel Xeon), summing to 31 s.", "r²SCAN relaxation, 2 runs (4 atoms, 4 steps): 8 s (8×8×8 k-mesh) and 34 s (15×15×15 k-mesh) on 4 vCPUs (Intel Xeon).", "r²SCAN single point with band energies, 4 runs (4 atoms, 9×9×9 k-mesh): from 5 s (bands at 11 k-points) to 18 s (bands at 378 k-points) on 4 vCPUs (Intel Xeon), summing to 37 s.", "Together these used 8.3 vCPU-minutes."]}}